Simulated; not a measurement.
{"formula": "C20H13BrO5", "space_group": "P-1", "property": "electric field gradients and quadrupole couplings", "method": {"name": "r²SCAN+rVV10", "program": "dft", "known_error": "In our tests on 74 crystals, 83 quadrupole couplings of various elements lay typically 10% from the measured ones, and within 25% four times in five, though small ones can be far off."}, "notes": ["The gradients are for atoms at rest. Vzz is the tensor's principal value of largest size. A coupling is the size of eQVzz/h, for the isotope's tabulated quadrupole moment Q (Stone, IAEA, INDC(NDS)-0833, 2021). A site's number counts its element's sites in the structure's order.", "Our tests had no ²H. Where water or a CH₃, NH₃ or NH₄ group turns, a measured coupling is an average, and can be far smaller."], "caution": "Some of these results are doubtful; see the notes after them.", "values": {"sites": {"C1": {"Vzz_1e21_V_per_m2": 2.48, "asymmetry": 0.47}, "C2": {"Vzz_1e21_V_per_m2": 3.31, "asymmetry": 0.11}, "C3": {"Vzz_1e21_V_per_m2": 2.67, "asymmetry": 0.38}, "C4": {"Vzz_1e21_V_per_m2": 4.21, "asymmetry": 0.19}, "C5": {"Vzz_1e21_V_per_m2": 4.91, "asymmetry": 0.13}, "C6": {"Vzz_1e21_V_per_m2": 2.51, "asymmetry": 0.36}, "C7": {"Vzz_1e21_V_per_m2": 3.55, "asymmetry": 0.01}, "C8": {"Vzz_1e21_V_per_m2": 4.41, "asymmetry": 0.2}, "C9": {"Vzz_1e21_V_per_m2": 3.23, "asymmetry": 0.37}, "C10": {"Vzz_1e21_V_per_m2": 3.69, "asymmetry": 0.11}, "C11": {"Vzz_1e21_V_per_m2": 3.42, "asymmetry": 0.04}, "C12": {"Vzz_1e21_V_per_m2": 4.53, "asymmetry": 0.12}, "C13": {"Vzz_1e21_V_per_m2": -3.06, "asymmetry": 0.82}, "C14": {"Vzz_1e21_V_per_m2": 2.08, "asymmetry": 0.61}, "C15": {"Vzz_1e21_V_per_m2": 2.21, "asymmetry": 0.53}, "C16": {"Vzz_1e21_V_per_m2": 3.01, "asymmetry": 0.39}, "C17": {"Vzz_1e21_V_per_m2": 3.16, "asymmetry": 0.08}, "C18": {"Vzz_1e21_V_per_m2": 4.49, "asymmetry": 0.12}, "C19": {"Vzz_1e21_V_per_m2": -3.41, "asymmetry": 0.4}, "C20": {"Vzz_1e21_V_per_m2": 3.04, "asymmetry": 0.16}, "H1": {"Vzz_1e21_V_per_m2": 2.89, "asymmetry": 0.04, "isotope": "2H", "quadrupole_coupling_size_MHz": 0.2, "highest_NQR_line_MHz": 0.152}, "H2": {"Vzz_1e21_V_per_m2": 2.83, "asymmetry": 0.06, "isotope": "2H", "quadrupole_coupling_size_MHz": 0.196, "highest_NQR_line_MHz": 0.15}, "H3": {"Vzz_1e21_V_per_m2": 2.78, "asymmetry": 0.08, "isotope": "2H", "quadrupole_coupling_size_MHz": 0.192, "highest_NQR_line_MHz": 0.148}, "H4": {"Vzz_1e21_V_per_m2": 2.73, "asymmetry": 0.08, "isotope": "2H", "quadrupole_coupling_size_MHz": 0.189, "highest_NQR_line_MHz": 0.146}, "H5": {"Vzz_1e21_V_per_m2": 2.86, "asymmetry": 0.03, "isotope": "2H", "quadrupole_coupling_size_MHz": 0.197, "highest_NQR_line_MHz": 0.149}, "H6": {"Vzz_1e21_V_per_m2": 2.9, "asymmetry": 0.04, "isotope": "2H", "quadrupole_coupling_size_MHz": 0.2, "highest_NQR_line_MHz": 0.152}, "H7": {"Vzz_1e21_V_per_m2": 2.86, "asymmetry": 0.04, "isotope": "2H", "quadrupole_coupling_size_MHz": 0.198, "highest_NQR_line_MHz": 0.15}, "H8": {"Vzz_1e21_V_per_m2": 2.75, "asymmetry": 0.09, "isotope": "2H", "quadrupole_coupling_size_MHz": 0.19, "highest_NQR_line_MHz": 0.147}, "H9": {"Vzz_1e21_V_per_m2": 2.78, "asymmetry": 0.07, "isotope": "2H", "quadrupole_coupling_size_MHz": 0.192, "highest_NQR_line_MHz": 0.147}, "H10": {"Vzz_1e21_V_per_m2": 2.71, "asymmetry": 0.07, "isotope": "2H", "quadrupole_coupling_size_MHz": 0.187, "highest_NQR_line_MHz": 0.144}, "H11": {"Vzz_1e21_V_per_m2": 2.77, "asymmetry": 0.07, "isotope": "2H", "quadrupole_coupling_size_MHz": 0.191, "highest_NQR_line_MHz": 0.147}, "H12": {"Vzz_1e21_V_per_m2": 2.75, "asymmetry": 0.08, "isotope": "2H", "quadrupole_coupling_size_MHz": 0.19, "highest_NQR_line_MHz": 0.146}, "H13": {"Vzz_1e21_V_per_m2": 2.89, "asymmetry": 0.05, "isotope": "2H", "quadrupole_coupling_size_MHz": 0.199, "highest_NQR_line_MHz": 0.152}, "O1": {"Vzz_1e21_V_per_m2": -18.8, "asymmetry": 0.44, "isotope": "17O", "quadrupole_coupling_size_MHz": 11.7, "highest_NQR_line_MHz": 3.37}, "O2": {"Vzz_1e21_V_per_m2": -18.9, "asymmetry": 0.34, "isotope": "17O", "quadrupole_coupling_size_MHz": 11.7, "highest_NQR_line_MHz": 3.44}, "O3": {"Vzz_1e21_V_per_m2": -18.7, "asymmetry": 0.3, "isotope": "17O", "quadrupole_coupling_size_MHz": 11.6, "highest_NQR_line_MHz": 3.41}, "O4": {"Vzz_1e21_V_per_m2": 18.3, "asymmetry": 0.89, "isotope": "17O", "quadrupole_coupling_size_MHz": 11.3, "highest_NQR_line_MHz": 3.05}, "O5": {"Vzz_1e21_V_per_m2": 18.2, "asymmetry": 0.9, "isotope": "17O", "quadrupole_coupling_size_MHz": 11.3, "highest_NQR_line_MHz": 3.03}, "Br": {"Vzz_1e21_V_per_m2": 76.2, "asymmetry": 0.12, "Vzz_axis": "towards a neighbouring C", "isotope": "79Br", "quadrupole_coupling_size_MHz": 569, "highest_NQR_line_MHz": 285}}}, "structure": {"cell": {"a": 7.477, "b": 10.013, "c": 10.597, "alpha": 76.6, "beta": 81.07, "gamma": 83.89}, "sites": [["C", "2i", 0.0075, 0.1923, 0.1708], ["C", "2i", 0.0148, 0.6647, 0.8672], ["C", "2i", 0.0557, 0.8992, 0.2387], ["C", "2i", 0.0591, 0.0263, 0.6689], ["C", "2i", 0.0665, 0.7461, 0.2742], ["C", "2i", 0.0733, 0.875, 0.706], ["C", "2i", 0.1153, 0.5893, 0.7824], ["C", "2i", 0.1168, 0.1154, 0.0785], ["C", "2i", 0.151, 0.9623, 0.1236], ["C", "2i", 0.1719, 0.799, 0.6205], ["C", "2i", 0.1926, 0.6567, 0.6589], ["C", "2i", 0.2424, 0.4612, 0.3931], ["C", "2i", 0.2599, 0.6816, 0.2459], ["C", "2i", 0.2776, 0.8795, 0.0455], ["C", "2i", 0.3308, 0.7424, 0.1042], ["C", "2i", 0.3498, 0.9307, 0.9146], ["C", "2i", 0.4529, 0.6629, 0.0346], ["C", "2i", 0.457, 0.2919, 0.683], ["C", "2i", 0.4698, 0.8478, 0.8471], ["C", "2i", 0.4772, 0.2862, 0.0949], ["H", "2i", 0.0493, 0.3851, 0.0372], ["H", "2i", 0.1308, 0.478, 0.8106], ["H", "2i", 0.131, 0.5068, 0.4522], ["H", "2i", 0.2108, 0.3589, 0.3885], ["H", "2i", 0.2323, 0.8518, 0.5249], ["H", "2i", 0.2683, 0.5986, 0.5912], ["H", "2i", 0.311, 0.0346, 0.8668], ["H", "2i", 0.3667, 0.4529, 0.4376], ["H", "2i", 0.3823, 0.3494, 0.1488], ["H", "2i", 0.4004, 0.235, 0.779], ["H", "2i", 0.4117, 0.2515, 0.6075], ["H", "2i", 0.41, 0.4005, 0.6733], ["H", "2i", 0.4944, 0.5595, 0.0833], ["O", "2i", 0.0638, 0.3199, 0.6827], ["O", "2i", 0.1344, 0.0893, 0.5645], ["O", "2i", 0.1743, 0.1765, 0.9681], ["O", "2i", 0.2688, 0.5392, 0.2611], ["O", "2i", 0.3491, 0.7246, 0.3363], ["Br", "2i", 0.4296, 0.0821, 0.3285]], "relaxed_in": "r²SCAN+rVV10", "starting_structure": "a measured one from the Crystallography Open Database"}, "ground_state": {"method": "r²SCAN+rVV10", "program": "dft", "energy_above_hull_meV_per_atom": 295, "magnetic_order": "none"}, "notes_on_the_results": {"notes": ["By Löwdin's projections, Br's p orbital along the axis of Vzz holds 1.18 electrons, and the two across it 1.94 each on average. These counts move charge from anions to cations, so they compare only between sites with like neighbours, and to about 0.03 electron. In our tests such counts followed large changes of a gradient, but not always those of about 10%.", "Where the asymmetry is near 1, Vzz's sign and axis say little.", "The remaining notes are on the crystal's structure and ground state.", "Its volume ends 7% smaller than in the measured structure from which it began. The calculation leaves out thermal and zero-point expansion.", "In our tests on crystals of molecules, so narrow a gap in r²SCAN+rVV10 was typically 25 to 40% narrower than HSE06's, which may itself be too narrow."]}, "run_times": {"this_property": ["r²SCAN+rVV10 single point with electric field gradients (78 atoms, 60 k-points): 36 s on 16 vCPUs (AMD EPYC).", "r²SCAN+rVV10 single point (78 atoms, 60 k-points): 72 s on 16 vCPUs (Intel Xeon).", "Together these used 29 vCPU-minutes."]}}